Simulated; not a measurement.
{"formula": "AgScTe2O8", "space_group": "Cmmm", "property": "lattice thermal conductivity", "of": {"temperature_K": 600}, "method": {"name": "the phonons' Boltzmann equation with three-phonon, four-phonon and isotope scattering but none by electrons, and wave-like tunnelling between branches, on forces from r²SCAN", "program": "The DFT code, phono3py 4.13 and FourPhonon 1.3, with our own scripts for the force constants", "known_error": "In our test of r²SCAN near 300 K on 7 crystals with such strongly damped phonons, it was typically a factor of 1.4 from the measured value, and mostly too low. None of those was a metal or a magnet, or held hydrogen."}, "notes": ["The crystal is taken as perfectly ordered, and any mixing of its elements on one kind of site, as in a solid solution, would usually lower the conductivity, and greatly if their masses differ widely.", "The conductivity is a mean over directions, for the perfect lattice as it is at 0 K, whether or not that survives to this temperature.", "The force constants were fitted to the forces in 118 randomly displaced supercells, without the long-range forces of Born charges, which need a gap.", "In r²SCAN the crystal has no gap, or one of under 0.1 eV. Heat that electrons carry, which is most of a good metal's, is left out, and so is their scattering of phonons. In our test, InAs, InSb and black phosphorus, whose calculated gaps are under 0.1 eV, came within 13% of their measured conductivities. Cu, TiC and θ-TaN came within 15% of the lattice's part in published calculations that have that scattering, but W was 4 times as high. Al was about 2 to 3.5 times as high as published even without it. TiN, HfN, TaC and NbC, which were checked for their high values, were 4 to 9 times as high as published lattice parts.", "The strongest bonds set the cubic forces' share, which says little of a loosely held atom.", "The carriers' medians are weighted by the heat that each mode carries, and that of the free path needn't be the product of the other two. These medians follow whichever modes still carry the heat, so more scattering can raise them.", "The carriers' speed along a direction is only its part that way, and the figures that name no direction are of the mean.", "Branches are counted from the lowest at each wavevector.", "The phonons' mesh has 686 wavevectors, and a listed mode's share of the heat is that of all its equivalent wavevectors together. The modes nearest Γ also stand for the longer waves that the mesh misses, so their shares, and those of the lowest frequencies, depend on the mesh.", "Tunnelling between branches is in the conductivity, and is left out of the shares of the heat and of the medians.", "The heat capacity and the diffusivity too are the vibrations' alone.", "The supercells' electrons are smeared by 0.2 eV, which weakens any anomaly that comes from the Fermi surface.", "Wavevectors q are in the reciprocal axes of the conventional cell.", "The values leave out spin–orbit coupling.", "The remaining notes are on the crystal's structure and ground state.", "The ground state's two gaps alone don't show whether spin–orbit coupling has inverted the bands.", "r²SCAN puts Cu's and Ag's filled d levels too high, so such a compound's gap is typically 0.8 to 1.5 eV too narrow, and can close."], "caution": "Some of these results are doubtful; see the notes after them.", "structure": {"cell": {"a": 6.76, "b": 7.192, "c": 6.22}, "sites": [["Ag", "2a", 0, 0, 0], ["Sc", "2d", 0, 0, 0.5], ["Te", "4l", 0, 0.5, 0.2509], ["O", "4i", 0, 0.3272, 0], ["O", "4j", 0, 0.3132, 0.5], ["O", "8o", 0.2244, 0, 0.2712]], "relaxed_in": "r²SCAN", "starting_structure": "a calculated one from the Alexandria database"}, "values": {"conductivity_W_per_m_K": 3.2, "conductivity_by_axis_W_per_m_K": {"a": 3.5, "b": 1.8, "c": 4.1}, "isotopically_pure_conductivity_W_per_m_K": 3.2, "conductivity_in_100_nm_grains_W_per_m_K": 2.8, "conductivity_by_axis_within_one_100_nm_grain_W_per_m_K": {"a": 3.1, "b": 1.6, "c": 3.6}, "frequency_below_which_heat_is_carried_in_100_nm_grains_cm-1": {"50%": 84, "90%": 263}, "percent_of_heat_by_the_lowest_three_branches_in_100_nm_grains": 54, "lattice_thermal_diffusivity_mm2_per_s": 1.0, "isochoric_heat_capacity_MJ_per_m3_K": 3.06, "heat_carriers": {"median_free_path_nm": 6.2, "median_speed_km_per_s": 3.0, "median_lifetime_ps": 2.1, "percent_of_heat_capacity_that_carries_half_the_heat": 1.8}, "heat_carriers_along_the_best_direction": {"median_speed_km_per_s": 2.7, "median_lifetime_ps": 1.4, "percent_of_heat_capacity_that_carries_half_the_heat": 1.3}, "heat_carriers_along_the_worst_direction": {"median_speed_km_per_s": 2.0, "median_lifetime_ps": 2.0, "percent_of_heat_capacity_that_carries_half_the_heat": 0.76}, "frequency_below_which_heat_is_carried_cm-1": {"50%": 73, "90%": 248}, "percent_of_heat_by_frequency_cm-1": {"0 to 50": 22, "50 to 100": 39, "100 to 150": 17, "150 to 200": 7, "200 to 250": 5, "250 to 300": 4, "300 to 350": 2, "over 350": 4}, "percent_of_heat_by_branch": {"1": 22, "2": 21, "3": 17, "4": 2, "5": 7, "6": 3, "7 to 36": 28}, "modes_that_carry_the_most_heat": [{"branch": 3, "at": "q = (0, 0, 1/7)", "equivalent_wavevectors": 2, "frequency_cm-1": 55, "speed_km_per_s": 6.8, "lifetime_ps": 12, "percent_of_heat": 3.4}, {"branch": 3, "at": "q = (1/7, 1/7, 0)", "equivalent_wavevectors": 4, "frequency_cm-1": 57, "speed_km_per_s": 6.6, "lifetime_ps": 6.4, "percent_of_heat": 2.6}, {"branch": 3, "at": "q = (1/7, 0, 0)", "equivalent_wavevectors": 2, "frequency_cm-1": 56, "speed_km_per_s": 7.2, "lifetime_ps": 8.1, "percent_of_heat": 2.3}, {"branch": 3, "at": "q = (0, 1/7, 1/7)", "equivalent_wavevectors": 4, "frequency_cm-1": 60, "speed_km_per_s": 6.1, "lifetime_ps": 6.3, "percent_of_heat": 2.3}, {"branch": 2, "at": "q = (1/7, 0, 1/7)", "equivalent_wavevectors": 4, "frequency_cm-1": 43, "speed_km_per_s": 3.7, "lifetime_ps": 13, "percent_of_heat": 1.7}, {"branch": 1, "at": "q = (0, 1/7, 1/7)", "equivalent_wavevectors": 4, "frequency_cm-1": 32, "speed_km_per_s": 3.5, "lifetime_ps": 14, "percent_of_heat": 1.7}, {"branch": 2, "at": "q = (0, 0, 1/7)", "equivalent_wavevectors": 2, "frequency_cm-1": 30, "speed_km_per_s": 3.8, "lifetime_ps": 16, "percent_of_heat": 1.4}, {"branch": 1, "at": "q = (1/7, 1/7, 0)", "equivalent_wavevectors": 4, "frequency_cm-1": 31, "speed_km_per_s": 3.5, "lifetime_ps": 12, "percent_of_heat": 1.4}], "heat_capacity_weighted_anharmonic_linewidth_percent_of_frequency": 5.7, "cubic_forces_at_classical_thermal_displacements_percent_of_harmonic": 22, "four_phonon_percent_of_heat_carrying_phonons_scattering": 15, "tunnelling_percent_of_conductivity": 17}, "ground_state": {"method": "r²SCAN", "program": "dft", "energy_above_hull_meV_per_atom": 97, "magnetic_order": "none"}, "notes_on_the_results": {"notes": ["The conductivity would be 16% higher without four-phonon scattering, and 1% higher in the relaxation-time approximation.", "Our own correction for the longest sound waves, which phono3py's mesh samples poorly, gives 9% of the conductivity.", "The grains' walls are taken to scatter every phonon. The conductivity in grains includes 0.54 W/(m K) of tunnelling, which was calculated again with the walls' scattering added to the modes' widths. The values by axis within one grain include tunnelling.", "Tunnelling isn't calculated again for the mean values without four-phonon scattering and with one isotope of each element, but is held at 0.54 W/(m K).", "By the fitted force constants, the lowest optical mode at Γ is 91 cm⁻¹, moving the atoms mostly along a, with 72% of its kinetic energy on Ag and 15% on O; and the lowest mode of the waves that double the cell, at q = (1, 0, 1/2), is 44 cm⁻¹, moving the atoms mostly along b, with 46% of its kinetic energy on Ag, 38% on Te and 15% on O. A mode can be low because its atoms are heavy, so these shares needn't show which atom is held most loosely.", "At 600 K its phonons are strongly damped. Heat then also shifts their frequencies, which is left out, and can change the value by a third or more.", "A separate calculation of its harmonic spectrum, by frozen waves, found no imaginary mode at its own wavevectors."]}, "run_times": {"this_property": ["Drawing of randomly displaced supercells: 2 s on 4 vCPUs (AMD EPYC).", "r²SCAN single point, 122 runs: from 11 s (48 atoms, 3×3×3 k-mesh) to 1.7 min (60 atoms, 60 k-points) on 16 vCPUs, summing to 70 min.", "phono3py and FourPhonon, phonon Boltzmann transport with three-phonon scattering and randomly sampled four-phonon processes, after a fit of force constants to given forces (12 atoms, 686 three-phonon q-points): 3.7 min on 16 vCPUs (AMD EPYC).", "Together these used 20 vCPU-hours."]}}